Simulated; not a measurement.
{"material": "amorphous Mg₀.₉La₀.₁O₁.₀₅ on Ge", "family": "amorphous insulators on silicon, germanium and other cubic channels", "design": {"channel": "Ge", "host": "Mg", "guest": "La", "share": 0.1, "nitrogen": 0}, "what": "one cell of amorphous Mg₀.₉La₀.₁O₁.₀₅", "formula": "La6Mg55O64", "method": "Quenched from the melt with the learned potential PET-MAD, which also gave the vibrations, and relaxed with its cell in r²SCAN (our DFT code). The gap with vibrations is from one snapshot, so its difference from the gap at rest is noisy. A gap is at Γ. It passes over one filled level for every 20 anions, and up to as many empty ones that are spread over fewer than ten atoms. The optical permittivity is from r²SCAN in VASP.", "check_against_measurements": {"summary": "This method failed its check, against internal photoemission from one group on 12 channels and photoemission from seven groups on silicon. Between channels, a change in the insulator's conduction edge over the channel's valence edge was 0.68 eV off (root mean square), where 0.5 was allowed and predicting no change gives 0.70. A change of insulator was 0.69 eV off for electrons, against 0.64, and 0.87 for holes, against 0.92. Without silica, both were about twice as far off as predicting no change. Against internal photoemission, the conduction edges of insulators other than silica lay 0.5 eV too low on silicon, on average, and 0.5 eV too high on germanium. Barriers for holes were 0.7 eV too high on average, and Al₂O₃'s and HfO₂'s on silicon 0.9 to 2.3 eV too high. Nine of the alloy channels weren't compared, SiGe among them. The channel's gap, which the barrier for electrons subtracts, is unchecked, as are the density, the permittivity and the bonds.", "properties": {}}, "caveats": ["By our own rule, a cell is partly crystallised if its cations' strongest Bragg peak is over half a perfect crystal's. Glassy ones have 0.15 to 0.4 of it, and some lie between.", "The hybrid's gaps of these glasses can miss those of real films by about 2 eV either way. Silica's is 9.9 eV against a measured 8.9 (Afanas'ev and Stesmans, 2000)."], "quench_ps": 14.7, "partly_crystallised": false, "density_g_cm3": 3.386, "optical_permittivity_zz": 3.055, "gap_ev": {"r2scan": 3.51, "hse06": 4.446, "dielectric_dependent_pbe0": 5.89, "dielectric_dependent_pbe0_with_vibrations": 5.74}, "cations": {"La": {"anions_around": 6.833, "median_bond_angstrom": 2.539}, "Mg": {"anions_around": 4.418, "median_bond_angstrom": 2.008}}, "largest_force_left_ev_angstrom": 0.041, "structure_from_learned_potential": {"lattice_angstrom": [[11.635, 0.0, 0.0], [0.0, 11.635, 0.0], [0.0, 0.0, 11.635]], "sites_fractional": [["O", 0.8408, 0.6968, 0.1292], ["Mg", 0.888, 0.9663, 0.458], ["O", 0.2483, 0.0634, 0.4891], ["O", 0.4428, 0.3104, 0.867], ["Mg", 0.4292, 0.5062, 0.7989], ["O", 0.4711, 0.1309, 0.3649], ["Mg", 0.3569, 0.9386, 0.522], ["O", 0.0328, 0.214, 0.4422], ["La", 0.6906, 0.0569, 0.2043], ["O", 0.1946, 0.902, 0.8055], ["O", 0.3437, 0.1121, 0.7623], ["O", 0.5806, 0.1987, 0.1218], ["Mg", 0.9673, 0.2187, 0.8107], ["O", 0.0788, 0.4244, 0.2846], ["Mg", 0.5965, 0.3288, 0.8042], ["O", 0.838, 0.3047, 0.7383], ["Mg", 0.034, 0.0182, 0.1985], ["La", 0.2424, 0.8854, 0.0708], ["Mg", 0.5114, 0.1053, 0.7134], ["Mg", 0.1752, 0.6409, 0.5148], ["Mg", 0.3258, 0.4053, 0.9687], ["Mg", 0.6749, 0.4488, 0.3147], ["Mg", 0.2197, 0.4117, 0.1981], ["Mg", 0.5558, 0.5975, 0.4536], ["Mg", 0.4425, 0.7177, 0.9342], ["Mg", 0.5437, 0.3603, 0.5782], ["Mg", 0.87, 0.2406, 0.3822], ["O", 0.6619, 0.8505, 0.2549], ["La", 0.4593, 0.3092, 0.2488], ["O", 0.9828, 0.9165, 0.32], ["O", 0.7905, 0.088, 0.3717], ["Mg", 0.1559, 0.6349, 0.0289], ["O", 0.8958, 0.4255, 0.4789], ["O", 0.7354, 0.9305, 0.0176], ["Mg", 0.1835, 0.0661, 0.8293], ["O", 0.6842, 0.7866, 0.7688], ["Mg", 0.1122, 0.8475, 0.6591], ["Mg", 0.2515, 0.7379, 0.7925], ["O", 0.2435, 0.071, 0.9848], ["O", 0.4246, 0.8792, 0.3787], ["Mg", 0.7051, 0.7877, 0.097], ["O", 0.4159, 0.6701, 0.7618], ["Mg", 0.7883, 0.7459, 0.3217], ["Mg", 0.1511, 0.4939, 0.7016], ["O", 0.8344, 0.606, 0.656], ["O", 0.2671, 0.4321, 0.8004], ["O", 0.6941, 0.3186, 0.9378], ["O", 0.6088, 0.4546, 0.1585], ["O", 0.855, 0.0885, 0.8357], ["O", 0.9376, 0.6573, 0.3651], ["O", 0.2741, 0.7238, 0.9567], ["Mg", 0.9758, 0.7835, 0.0606], ["Mg", 0.3255, 0.737, 0.3505], ["O", 0.3545, 0.6093, 0.4663], ["Mg", 0.8822, 0.0104, 0.9836], ["O", 0.014, 0.9434, 0.0513], ["O", 0.2745, 0.2931, 0.3572], ["Mg", 0.4981, 0.8287, 0.1955], ["O", 0.9526, 0.8276, 0.7282], ["Mg", 0.758, 0.1538, 0.6888], ["O", 0.1358, 0.6662, 0.6845], ["Mg", 0.6874, 0.6093, 0.7475], ["Mg", 0.5319, 0.8064, 0.7124], ["Mg", 0.8392, 0.5969, 0.4871], ["O", 0.1816, 0.4736, 0.0424], ["Mg", 0.3545, 0.1937, 0.4713], ["Mg", 0.3943, 0.6927, 0.5986], ["O", 0.907, 0.4316, 0.0309], ["La", 0.9215, 0.5074, 0.2395], ["O", 0.1046, 0.7337, 0.1527], ["O", 0.5617, 0.7084, 0.0659], ["O", 0.4367, 0.9753, 0.136], ["O", 0.0683, 0.1251, 0.7238], ["O", 0.797, 0.3363, 0.2564], ["O", 0.0009, 0.4706, 0.7801], ["O", 0.8201, 0.1513, 0.0729], ["Mg", 0.864, 0.5961, 0.995], ["O", 0.0507, 0.2595, 0.9486], ["Mg", 0.0612, 0.4289, 0.9359], ["Mg", 0.6082, 0.5422, 0.0142], ["Mg", 0.6382, 0.9166, 0.8797], ["Mg", 0.4238, 0.5906, 0.1415], ["O", 0.1642, 0.4737, 0.5348], ["O", 0.0375, 0.9625, 0.5519], ["O", 0.1742, 0.7752, 0.4143], ["La", 0.4381, 0.1292, 0.9845], ["Mg", 0.7005, 0.3197, 0.1065], ["O", 0.3592, 0.4842, 0.2517], ["Mg", 0.9785, 0.6616, 0.7677], ["O", 0.7095, 0.5999, 0.3737], ["O", 0.7877, 0.8181, 0.4781], ["Mg", 0.7262, 0.1562, 0.932], ["O", 0.2978, 0.8263, 0.6274], ["O", 0.4426, 0.5359, 0.9725], ["O", 0.491, 0.962, 0.6285], ["Mg", 0.9403, 0.9958, 0.7083], ["Mg", 0.0488, 0.761, 0.3054], ["O", 0.5756, 0.4738, 0.7113], ["Mg", 0.8188, 0.4074, 0.8781], ["O", 0.5528, 0.7314, 0.558], ["O", 0.3123, 0.2838, 0.0957], ["Mg", 0.9437, 0.2641, 0.0864], ["O", 0.1999, 0.0167, 0.2614], ["Mg", 0.3332, 0.2846, 0.7392], ["Mg", 0.3528, 0.9402, 0.7553], ["Mg", 0.8053, 0.8113, 0.6506], ["Mg", 0.3182, 0.4396, 0.4496], ["Mg", 0.1354, 0.9426, 0.4096], ["Mg", 0.892, 0.4363, 0.6493], ["Mg", 0.1694, 0.1986, 0.0556], ["Mg", 0.0601, 0.3829, 0.4454], ["O", 0.5491, 0.4264, 0.4246], ["O", 0.0561, 0.1864, 0.1812], ["Mg", 0.3717, 0.0178, 0.2875], ["La", 0.6191, 0.9211, 0.4702], ["O", 0.3786, 0.3195, 0.5795], ["O", 0.7355, 0.5567, 0.9012], ["O", 0.6089, 0.2292, 0.6618], ["Mg", 0.1517, 0.1847, 0.3199], ["O", 0.0053, 0.6616, 0.9405], ["O", 0.4703, 0.8752, 0.8615], ["O", 0.6007, 0.0828, 0.8548], ["O", 0.3608, 0.7369, 0.1912], ["O", 0.7953, 0.0059, 0.6129], ["Mg", 0.1025, 0.1176, 0.5631]]}, "structure_after_r2scan": {"lattice_angstrom": [[11.737, 0.106, 0.037], [0.106, 11.425, 0.045], [0.037, 0.045, 11.682]], "sites_fractional": [["O", 0.8413, 0.6992, 0.1243], ["Mg", 0.8866, 0.9679, 0.4625], ["O", 0.2474, 0.0605, 0.4878], ["O", 0.445, 0.3124, 0.8625], ["Mg", 0.4329, 0.5049, 0.8018], ["O", 0.4737, 0.124, 0.3664], ["Mg", 0.3537, 0.93, 0.5184], ["O", 0.0346, 0.2154, 0.4422], ["La", 0.7045, 0.0619, 0.2144], ["O", 0.1914, 0.9046, 0.8029], ["O", 0.3402, 0.1159, 0.7625], ["O", 0.5887, 0.1941, 0.1183], ["Mg", 0.9641, 0.2228, 0.8088], ["O", 0.0835, 0.4313, 0.2886], ["Mg", 0.5996, 0.3241, 0.8015], ["O", 0.8293, 0.3056, 0.7392], ["Mg", 0.0346, 0.0221, 0.1985], ["La", 0.2418, 0.8858, 0.074], ["Mg", 0.5069, 0.1065, 0.7113], ["Mg", 0.1829, 0.6445, 0.5204], ["Mg", 0.3282, 0.4053, 0.9686], ["Mg", 0.6724, 0.4533, 0.3119], ["Mg", 0.2226, 0.4097, 0.2017], ["Mg", 0.553, 0.5984, 0.4532], ["Mg", 0.4403, 0.7208, 0.9374], ["Mg", 0.5429, 0.36, 0.576], ["Mg", 0.8675, 0.2516, 0.3948], ["O", 0.662, 0.8553, 0.252], ["La", 0.4622, 0.3041, 0.249], ["O", 0.9805, 0.9208, 0.3207], ["O", 0.7915, 0.0961, 0.3821], ["Mg", 0.1616, 0.6289, 0.0326], ["O", 0.8941, 0.4228, 0.4793], ["O", 0.7341, 0.9396, 0.0139], ["Mg", 0.1795, 0.0718, 0.8309], ["O", 0.6813, 0.7894, 0.7671], ["Mg", 0.1094, 0.8471, 0.6631], ["Mg", 0.2499, 0.735, 0.7939], ["O", 0.2444, 0.0721, 0.9835], ["O", 0.4246, 0.8722, 0.3757], ["Mg", 0.7058, 0.7934, 0.0941], ["O", 0.4179, 0.6731, 0.7661], ["Mg", 0.7856, 0.7491, 0.3204], ["Mg", 0.1498, 0.4901, 0.6997], ["O", 0.8333, 0.607, 0.6541], ["O", 0.2685, 0.438, 0.8003], ["O", 0.6917, 0.318, 0.9402], ["O", 0.6031, 0.4603, 0.1571], ["O", 0.8569, 0.0901, 0.8401], ["O", 0.9313, 0.6589, 0.3611], ["O", 0.272, 0.7241, 0.9572], ["Mg", 0.9806, 0.7781, 0.0598], ["Mg", 0.3248, 0.729, 0.3447], ["O", 0.3592, 0.6077, 0.4688], ["Mg", 0.8864, 0.0094, 0.9838], ["O", 0.0166, 0.9414, 0.0539], ["O", 0.278, 0.2887, 0.354], ["Mg", 0.499, 0.8296, 0.1948], ["O", 0.951, 0.8263, 0.7322], ["Mg", 0.7493, 0.1462, 0.7028], ["O", 0.1343, 0.6648, 0.6867], ["Mg", 0.6859, 0.6109, 0.7421], ["Mg", 0.529, 0.8084, 0.7145], ["Mg", 0.8347, 0.6014, 0.4858], ["O", 0.18, 0.4631, 0.0431], ["Mg", 0.3553, 0.1896, 0.4722], ["Mg", 0.3981, 0.6879, 0.6027], ["O", 0.9027, 0.4293, 0.0289], ["La", 0.9247, 0.5074, 0.2371], ["O", 0.1045, 0.7266, 0.1551], ["O", 0.5666, 0.7128, 0.0603], ["O", 0.4282, 0.9756, 0.1342], ["O", 0.0655, 0.1279, 0.7217], ["O", 0.7939, 0.3405, 0.2586], ["O", 0.0003, 0.4649, 0.7746], ["O", 0.8287, 0.1505, 0.0781], ["Mg", 0.8616, 0.5968, 0.9917], ["O", 0.0535, 0.2585, 0.9438], ["Mg", 0.0583, 0.4334, 0.9334], ["Mg", 0.6095, 0.5439, 0.0074], ["Mg", 0.6379, 0.9172, 0.8775], ["Mg", 0.4379, 0.5826, 0.1451], ["O", 0.1669, 0.4742, 0.5339], ["O", 0.0363, 0.9613, 0.5525], ["O", 0.1744, 0.7715, 0.4097], ["La", 0.4384, 0.1239, 0.9824], ["Mg", 0.7032, 0.3239, 0.1072], ["O", 0.3597, 0.4834, 0.2542], ["Mg", 0.9778, 0.6579, 0.7671], ["O", 0.7047, 0.6041, 0.3739], ["O", 0.7854, 0.819, 0.4779], ["Mg", 0.7208, 0.1489, 0.9468], ["O", 0.2938, 0.8199, 0.6258], ["O", 0.4442, 0.5362, 0.9737], ["O", 0.4833, 0.9625, 0.6261], ["Mg", 0.9396, 0.9975, 0.7111], ["Mg", 0.0466, 0.76, 0.3058], ["O", 0.576, 0.4748, 0.7087], ["Mg", 0.8135, 0.4055, 0.8782], ["O", 0.5531, 0.7307, 0.5609], ["O", 0.3221, 0.2797, 0.0947], ["Mg", 0.9489, 0.2631, 0.0812], ["O", 0.1984, 0.0132, 0.2626], ["Mg", 0.3345, 0.289, 0.7375], ["Mg", 0.3469, 0.942, 0.7523], ["Mg", 0.8048, 0.816, 0.6528], ["Mg", 0.3186, 0.4382, 0.4469], ["Mg", 0.1319, 0.9409, 0.4098], ["Mg", 0.8876, 0.4353, 0.6488], ["Mg", 0.1744, 0.2053, 0.0535], ["Mg", 0.0604, 0.3871, 0.4474], ["O", 0.5492, 0.4243, 0.4214], ["O", 0.0634, 0.1925, 0.1792], ["Mg", 0.3697, 0.0157, 0.2879], ["La", 0.6149, 0.9221, 0.4716], ["O", 0.3792, 0.3189, 0.5771], ["O", 0.736, 0.5597, 0.8967], ["O", 0.6069, 0.2266, 0.6568], ["Mg", 0.1523, 0.1849, 0.3207], ["O", 0.0092, 0.6498, 0.9412], ["O", 0.4677, 0.884, 0.8627], ["O", 0.6071, 0.0874, 0.8457], ["O", 0.3671, 0.732, 0.187], ["O", 0.7949, 0.0024, 0.6199], ["Mg", 0.103, 0.1169, 0.5634]]}, "run_times": ["r²SCAN and HSE06 on the channel's crystal in our DFT code (8 atoms): 44 s on 16 vCPUs (Intel Xeon).", "melt, quench and vibrations of the glass with PET-MAD, 6 runs (125 atoms): 1,093 to 1,283 s each on 4 vCPUs (Intel Xeon).", "r²SCAN relaxation of the glass in our DFT code, 6 runs (125 atoms): 181 to 916 s each on 16 vCPUs (AMD EPYC, Intel Xeon).", "levels of the glass in our DFT code, once with HSE06 and twice with dielectric-dependent PBE0, 6 runs (125 atoms): 374 to 967 s each on 16 vCPUs (AMD EPYC, Intel Xeon).", "melt and quench of the insulator on the channel with PET-MAD, 10 runs (258 atoms): 1,084 to 1,801 s each on 16 vCPUs (AMD EPYC).", "r²SCAN relaxation of the stack in our DFT code, 10 runs (258 atoms): 306 to 829 s each on 16 vCPUs (Intel Xeon)."]}